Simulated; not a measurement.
{"formula": "FeRh15Ir4", "space_group": "P4/mmm", "property": "magnetic ground state among collinear orders", "method": {"name": "r²SCAN", "program": "dft", "known_error": "On metals of V to Ni other than oxides and halides in our tests, it told rightly whether a magnet has a net moment or is an antiferromagnet in 82 of 96, made strong magnets' net moments 14% too large on average, and gave moments to 13 of 22 that have no magnetic order. Its competing phases and elements may have used any of our builds. Put on one zero, their energies agreed within 0.13 meV per atom in nine of ten, but about one magnetic run in fifty ended in another state."}, "notes": ["The moments are spins alone, and a site's is that within a sphere whose radius is about 0.4 of its atom's shortest bond.", "A label such as Rh5 counts that element's sites, in the structure's order.", "The values with spin–orbit coupling rest on a further run, with no atom moved and the spins started along c. All the others leave it out.", "r²SCAN puts the magnetic metals Cr, Fe and Co too low in energy beside many of their compounds, so one that has been made can seem unstable, most of all where that element is among its competing phases.", "Plain r²SCAN's moments in the antiferromagnetic metals that we tested were about right where the measured ones are large, but 1 to 2 μB too high where those are about 2 μB or less. Plain r²SCAN also gives moments, small or large, to many metals that have no magnetic order."], "caution": "Some of these results are doubtful; see the notes after them.", "structure": {"cell": {"a": 3.803, "c": 19.024}, "sites": [["Fe", "1a", 0, 0, 0], ["Rh", "1c", 0.5, 0.5, 0], ["Rh", "2e", 0, 0.5, 0.5], ["Rh", "2h", 0.5, 0.5, 0.1995], ["Rh", "2h", 0.5, 0.5, 0.3994], ["Rh", "4i", 0, 0.5, 0.0992], ["Rh", "4i", 0, 0.5, 0.2992], ["Ir", "2g", 0, 0, 0.1989], ["Ir", "2g", 0, 0, 0.4001]], "relaxed_in": "r²SCAN", "starting_structure": "a calculated one from the Alexandria database"}, "values": {"magnetic_order": "antiferromagnetic", "kind_of_order_is_decided_in_this_method": true, "net_moment_μB_per_formula_unit": 0.0, "site_moments_μB": {"Fe": [3.39, -3.39], "Rh5": [0.08, -0.08, 0.0], "Rh6": [0.07, -0.07, 0.0], "Ir2": [0.03, -0.03]}, "with_spin_orbit": {"sizes_of_spin_moments_μB": {"Fe": 3.39}}, "without_it_on_the_same_k_points": {"sizes_of_spin_moments_μB": {"Fe": 3.39}}, "list_of_orders": [{"order": "the ground state's order (spins opposed in half of the Fe–Fe pairs at 3.81 Å and none at 19.01 Å)", "energy_meV_per_magnetic_atom": -20}, {"order": "spins opposed in half of the Fe–Fe pairs at 3.81 Å and all at 19.01 Å", "energy_meV_per_magnetic_atom": -11.0}, {"order": "parallel spins", "energy_meV_per_magnetic_atom": 0}, {"order": "spins opposed in none of the Fe–Fe pairs at 3.81 Å and all at 19.01 Å", "energy_meV_per_magnetic_atom": 0.2}, {"order": "spins opposed in all of the Fe–Fe pairs at 3.81 Å and all at 19.01 Å", "energy_meV_per_magnetic_atom": 65}]}, "ground_state": {"method": "r²SCAN", "program": "dft", "energy_above_hull_meV_per_atom": 18}, "notes_on_the_results": {"notes": ["By their coarse meshes of k-points, the list's energies can be several meV off.", "Spins are opposed in half of the Fe–Fe pairs at 3.80 Å and in all at 5.38 Å. The spins form alternating (100) layers, 3.8 Å apart.", "This is the lowest state found from eight collinear starts. The list's distances and energies, per Fe, are from rougher runs with fewer k-points, on the structure relaxed from parallel spins. With the two compared states relaxed and with the full k-points, this state lies 24 meV per Fe below parallel spins. The list leaves out further states, from +66 up."]}}